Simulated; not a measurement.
{"formula": "In7AlP8", "space_group": "F-43m", "property": "self-trapping of a carrier as a small polaron", "of": {"carrier": "electron"}, "method": {"name": "r²SCAN+rVV10 supercell at one k-point, searched from several distortions in PBEsol, with the carrier's self-interaction avoided by taking its energy from an orbital of the distorted, neutral cell and its forces from a run with a twentieth of it", "program": "VASP 6.6.1, with our DFT code for the permittivities", "known_error": "In 34 cases in oxides and halides, of which only three were free holes, it agreed with measurement on whether a carrier traps itself."}, "notes": ["A starting distortion around a single atom was calculated for In, and for no other element.", "Only a few of the crystal's bonds and sites were distorted, so a trap elsewhere isn't ruled out.", "The remaining notes are on the crystal's structure and ground state.", "The gap in r²SCAN+rVV10 is typically 20 to 30% too narrow, by our tests."], "values": {"trapping_energy_eV": 0.0}, "structure": {"cell": {"a": 11.663}, "sites": [["In", "4a", 0, 0, 0], ["In", "24g", 0.0006, 0.25, 0.25], ["Al", "4b", 0.5, 0.5, 0.5], ["P", "16e", 0.3806, 0.3806, 0.3806], ["P", "16e", 0.875, 0.875, 0.875]], "relaxed_in": "r²SCAN+rVV10", "starting_structure": "an ordered model of a disordered alloy, made by putting other elements into a structure from the Materials Project or the Crystallography Open Database and relaxing it with the learned potential PET-OMat"}, "ground_state": {"method": "r²SCAN+rVV10", "program": "our DFT code", "energy_above_hull_meV_per_atom": 9, "magnetic_order": "none"}, "notes_on_the_results": {"notes": ["The supercell has 64 atoms, and its images lie 11.7 Å apart. In that cell, at one mean-value k-point, away from Γ, VASP relaxed three starting distortions with PBEsol, in which none bound the electron, and then the likeliest of them with r²SCAN+rVV10. In r²SCAN+rVV10, at that k-point, the undistorted cell's lowest empty orbital is 54% on In, 38% on P and 8% on Al, counting only what lies within spheres about the atoms, which would miss much of it if it is s-like.", "No self-trapped electron was found. From the likeliest starting structure it spread too far to count as localised in both functionals, even when the forces that it exerts on the atoms were artificially increased. So the trapping energy is given as 0. A large polaron, wider than the cell, isn't ruled out."]}, "run_times": {"this_property": ["Our DFT code, r²SCAN single point, 2 runs (16 atoms): 6 s (3×3×3 k-mesh) and 10 s (5×5×5 k-mesh) on 4 vCPUs (AMD EPYC).", "Our DFT code, r²SCAN single point with band energies, 2 runs (16 atoms, 3×3×3 k-mesh): 11 s (bands at 2 k-points) and 14 s (bands at 22 k-points) on 4 vCPUs (AMD EPYC).", "Our DFT code, r²SCAN DFPT Γ-point phonons, permittivity and Born charges with their ground state (16 atoms, 4×4×4 k-mesh, 4×4×4 k-mesh for the density and further k-points of its own for the field's response): 74 s on 16 vCPUs (AMD EPYC)."]}}